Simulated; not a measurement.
{"formula": "Ti4Pd2Pt3", "space_group": "C2/m", "property": "Bader charges", "method": {"name": "r²SCAN, with Bader's analysis of the density", "program": "our DFT code", "known_error": "In our tests on over 100 crystals, our DFT code's and VASP's mean charges of an element differed by 0.01 e in the median, and by about 0.3 e at most, in perchlorates, where our DFT code's match a calculation with all the electrons."}, "notes": ["Sites are numbered by element in the order of the structure's list, and are given only where an element's atoms differ by 0.05 e or more.", "A Bader charge is not an oxidation state: in a salt it's usually smaller, and in an alloy it also counts how the atoms share the space.", "Our own script averages the atoms' charges, and gives any maximum of the density on a bond between two like atoms of a non-metal or metalloid to those atoms.", "Electrons between the atoms, as in an electride, count as an atom's unless the density has a maximum there.", "The values leave out spin–orbit coupling.", "The remaining notes are on the crystal's structure and ground state.", "r²SCAN can give a metal moments that are too large, or that the real one lacks, and can choose the wrong order."], "caution": "The crystal's structure or ground state is in some doubt; see the notes after the results.", "values": {"mean_charges_e": {"Ti": 1.44, "Pd": -0.77, "Pt": -1.4}, "charges_of_unlike_sites_e": {"Ti1": 1.46, "Ti2": 1.41, "Pt1": -1.72, "Pt2": -1.24}, "mean_basin_volumes_Å3": {"Ti": 9.9, "Pd": 17.8, "Pt": 21.3}}, "structure": {"cell": {"a": 8.666, "b": 4.015, "c": 8.234, "beta": 104.07}, "sites": [["Ti", "4i", 0.0236, 0, 0.346], ["Ti", "4i", 0.335, 0, 0.111], ["Pd", "4i", 0.3323, 0, 0.7832], ["Pt", "2a", 0, 0, 0], ["Pt", "4i", 0.3373, 0, 0.4296]], "relaxed_in": "r²SCAN", "starting_structure": "a calculated one from the Alexandria database"}, "ground_state": {"method": "r²SCAN", "program": "our DFT code", "energy_above_hull_meV_per_atom": 54, "magnetic_order": "antiferromagnetic", "kind_of_order_is_decided_in_this_method": false}, "notes_on_the_results": {"notes": ["The remaining notes are on the crystal's structure and ground state.", "The magnetic order is undecided, since the lowest states are too close to rank with confidence."]}, "run_times": {"this_property": ["Our DFT code, r²SCAN single point with Bader charges (18 atoms, 392 k-points, spin-polarised): 2.0 min on 16 vCPUs (AMD EPYC)."]}}